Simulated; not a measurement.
{"formula": "MnAgGa2", "space_group": "P4/mmm", "property": "relaxed structure and formation energy", "method": {"name": "r²SCAN", "program": "dft", "known_error": "On magnetic metals in our tests, it missed measured formation enthalpies by 0.08 eV per atom and volumes by 2% on average. Its competing phases and elements may have used any of our builds. Put on one zero, their energies agreed within 0.13 meV per atom in nine of ten, but about one magnetic run in fifty ended in another state."}, "notes": ["A learned potential took the relaxation's first steps, and DFT finished it. No distortion of lower symmetry was looked for, except any that an order of spins or orbitals brings, so the crystal may be unstable against one.", "The hull is built from a list of measured and predicted phases of these elements, in the same method. Most of those were relaxed by a learned potential and then loosely by DFT, which in a few left the potential's cell as it was.", "In our tests the cohesive energies of 22 transition metals missed by 0.4 eV per atom on average, and a compound carries its elements' errors in proportion.", "The states at the Fermi level are averaged over about 0.1 eV.", "The formation energy is relative to antiferromagnetic δ-Mn (lower in r²SCAN than its usual form), fcc Ag and α-Ga.", "Our list of phases has no other structure of this formula, so none was compared.", "r²SCAN can give a metal moments that are too large, or that the real one lacks, and can choose the wrong order."], "caution": "Some of these results are doubtful; see the notes after them.", "values": {"formation_energy_eV_per_atom": -0.065, "energy_above_hull_meV_per_atom": 72, "cohesive_energy_eV_per_atom": 3.01, "band_gap_eV": 0.0, "states_at_fermi_level_per_eV_per_atom": 0.28, "unenhanced_sommerfeld_coefficient_mJ_per_K2_per_mol_of_atoms": 0.66, "density_g_per_cm3": 8.13, "volume_Å3_per_atom": 15.43, "magnetic_order": "antiferromagnetic", "kind_of_order_is_decided_in_this_method": false, "net_moment_μB_per_formula_unit": 0.0, "dimensions_of_bonding": 3, "is_polar": false, "nearest_neighbours_Å": {"Mn–Ga": 2.67, "Ag–Ag": 2.82}, "neighbours": {"Mn": "8 Ga at 2.67 Å and 4 Mn at 2.82 Å [cuboctahedron]", "Ag": "4 Ag at 2.82 Å and 8 Ga at 2.90 Å [cuboctahedron]", "Ga": "4 Mn at 2.67 Å, 4 Ga at 2.82 Å and 4 Ag at 2.90 Å [cuboctahedron]"}, "shortest_distances_of_other_pairs_Å": {"Mn–Ag": 3.88}, "lowest_mixture_of_other_formulas": [{"formula": "MnGa4", "space_group": "Im-3m", "share_of_atoms": 0.417, "formation_energy_eV_per_atom": -0.14, "structure_is_from": "the Materials Project"}, {"formula": "MnGa", "space_group": "P4/mmm", "share_of_atoms": 0.333, "formation_energy_eV_per_atom": -0.236, "structure_is_from": "the Materials Project"}, {"formula": "Ag", "share_of_atoms": 0.25}], "energy_above_that_mixture_meV_per_atom": 72}, "structure": {"cell": {"a": 2.822, "c": 7.752}, "sites": [["Mn", "1a", 0, 0, 0], ["Ag", "1b", 0, 0, 0.5], ["Ga", "2h", 0.5, 0.5, 0.2279]], "relaxed_in": "r²SCAN", "before_relaxation": {"source": "a calculated one from the Alexandria database", "space_group": "P4/mmm", "cell": {"a": 2.77, "c": 7.979}, "sites": [["Mn", "1a", 0, 0, 0], ["Ag", "1b", 0, 0, 0.5], ["Ga", "2h", 0.5, 0.5, 0.2193]]}}, "notes_on_the_results": {"notes": ["The magnetic order is undecided, since the lowest states are too close to rank with confidence.", "Its electrons could fill whole bands, but these overlap the next by at least 1.37 eV."]}, "run_times": {"relaxation_and_ground_state": ["The learned potential PET-OMat, first guess at the structure, which DFT may not use (4 atoms): 8 s on 4 vCPUs (AMD EPYC).", "r²SCAN single point, 14 runs (spin-polarised): from 5 s (4 atoms, 128 k-points) to 34 s (16 atoms, 162 k-points, light settings) on 4 vCPUs (Intel Xeon), summing to 2.9 min.", "r²SCAN single point, 6 runs (spin-polarised): from 17 s (16 atoms, 256 k-points, light settings) to 48 s (16 atoms, 1,156 k-points) on 16 vCPUs (Intel Xeon), summing to 2.6 min.", "r²SCAN relaxation (4 atoms, 588 k-points, spin-polarised, 6 steps): 15 s on 4 vCPUs (Intel Xeon).", "r²SCAN relaxation, 4 runs (spin-polarised): from 10 s (8 atoms, 324 k-points, 5 steps) to 34 s (16 atoms, 160 k-points, 6 steps) on 16 vCPUs (Intel Xeon), summing to 84 s.", "r²SCAN single point (16 atoms, 338 k-points, spin-polarised): 2.5 min on 16 vCPUs (Intel Xeon).", "r²SCAN relaxation (16 atoms, 338 k-points, spin-polarised, 5 steps): 8.4 min on 16 vCPUs (Intel Xeon).", "r²SCAN single point with band energies (8 atoms, 2,312 k-points, bands at 198 k-points, spin-polarised): 29 s on 16 vCPUs (Intel Xeon).", "Together these used 4.3 vCPU-hours."]}}